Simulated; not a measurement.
{"formula": "K3Na2SnP3", "space_group": "Cmce", "property": "point defect", "of": {"defect": "Sn vacancy"}, "method": {"name": "r²SCAN+rVV10 supercell at one k-point, searched from several starting structures in PBEsol, corrected for its size, and set against HSE06's band edges", "program": "VASP 6.6.1, with our DFT code for the band edges and the permittivity, and pydefect 0.10.1 for the correction"}, "notes": ["Charges from +4 to −4 were calculated, in a supercell of 72 atoms whose images lie 10.5 Å apart. There, at one mean-value k-point, away from Γ, VASP relaxed 63 defect structures with PBEsol, and then, with r²SCAN+rVV10, the best at each charge that the defect held. A relaxation stops, often at its first step in the second functional, once it is predicted to gain under 4 meV more in the first or 8 meV in the second, and that gain is counted. One that runs out of steps may have up to 50 meV left. The size correction (after Kumagai and Oba) uses a static permittivity of 8.6 to 13.2 by axis.", "At a charge of −2 or above, the vacancy's holes can bond the anions around it in many ways. So further starting structures brought those anions together, or moved one towards the empty site. The most promising new structures, if any, were also relaxed in r²SCAN+rVV10, and count where it finds them clearly lower. A still lower one isn't ruled out.", "The remaining notes are on the crystal's structure and ground state.", "The gap in r²SCAN+rVV10 is typically 20 to 30% too narrow, by our tests."], "caution": "Some of these results are doubtful; see the notes after them.", "values": {"host_band_gap_eV": 1.82, "stable_charges": [2, 1, 0], "further_charges_may_be_stable": true, "transition_levels": [{"charges": "+2/+1", "above_valence_band_eV": 0.52, "below_conduction_band_eV": 1.3}, {"charges": "+1/0", "above_valence_band_eV": 0.86, "below_conduction_band_eV": 0.97}], "formation_energy_with_fermi_level_at_valence_band_top_eV": {"+4": 0.75, "+3": 0.15, "+2": -0.11, "+1": 0.41, "0": 1.27, "-1": 4.0, "-2": 5.18, "-3": 6.95, "-4": 9.05}, "formation_energy_with_fermi_level_in_mid_gap_eV": 1.27, "growth_for_these_energies": {"favours_the_defect": "most", "chemical_potentials_from_elements_at_0_K_eV": {"Sn": -0.78}, "in_equilibrium_with": ["solid K₅P₄ (structure by analogy)", "solid Na₃P from the Materials Project", "solid K₂NaP (structure by analogy)"]}, "opposite_growth": {"chemical_potentials_from_elements_at_0_K_eV": {"Sn": -0.13}, "in_equilibrium_with": ["solid Na₅SnP₃ from the Materials Project", "solid KSn from the Materials Project", "solid KSnP (structure by analogy)"], "adds_to_formation_energy_eV": 0.66}, "unpaired_electrons": {"+2": 0, "+1": 1, "0": 0}, "capture_of_a_carrier": {"charge_before": 1, "captures": "electron", "zero_phonon_line_eV": 0.97, "relaxation_energy_eV": 0.52, "mean_phonon_energy_meV": 29, "huang_rhys_factor": 18.1, "classical_barrier_to_nonradiative_capture_eV": 0.1, "emission_peak_if_radiative_eV": 0.45, "emission_width_at_300_K_eV": 0.4}}, "structure": {"cell": {"a": 19.827, "b": 6.617, "c": 14.904}, "sites": [["K", "8f", 0, 0.2359, 0.1802], ["K", "16g", 0.1673, 0.228, 0.8239], ["Na", "8d", 0.0808, 0, 0], ["Na", "8d", 0.2446, 0, 0], ["Sn", "8d", 0.4114, 0, 0], ["P", "8f", 0, 0.2043, 0.407], ["P", "16g", 0.1583, 0.2205, 0.604]], "relaxed_in": "r²SCAN+rVV10", "starting_structure": "a calculated one from the Materials Project"}, "ground_state": {"method": "r²SCAN+rVV10", "program": "our DFT code", "energy_above_hull_meV_per_atom": 0, "magnetic_order": "none"}, "notes_on_the_results": {"notes": ["Aligned by the mean electrostatic potential, HSE06's valence-band top lies 0.27 eV below r²SCAN+rVV10's, and its conduction-band bottom 0.10 eV above r²SCAN+rVV10's, whose gap is 1.45 eV with the supercell's settings. These values leave out spin–orbit coupling, which hardly changes the ground state's gap. Unless it is said below, a deep level stays put while those edges move, so its depth changes by that edge's shift.", "No negative state was found to be stable in the gap (though the crossing (0/−3) lies only 0.07 eV inside the conduction band).", "At a charge of 0, one P atom nearby moves 2.6 Å, into the empty site, and then has 3 P at 2.28 Å. At a charge of +1, with one unpaired electron and 72% of the atoms' spin on three P, one P atom nearby moves 2.9 Å, into the empty site, and then has 3 P at 2.17 to 2.21 Å. At a charge of +2, one P atom nearby moves 2.7 Å, into the empty site, and then has 3 P at 2.20 to 2.29 Å.", "At a charge of −4 it or the atoms near it can rearrange, but the best such structure that was found misses being stable by 0.48 eV where it comes nearest: its 4 nearest P (at first 2.54 to 2.61 Å away) move by 0.3 to 0.5 Å outwards.", "At a charge of +1 the defect can capture an electron from the conduction-band bottom, which frees 0.97 eV. The atoms then move, by 2.7 amu^½ Å in mass-weighted distance, and give 0.52 eV to phonons, so the emission peaks at 0.45 eV. Of that relaxation, 0.14 eV is the correction for the cell's size, mostly for the ions' polarisation beyond it. The motion and its forces are only those within the cell. By the forces that set off that motion, the phonons' mean energy is 29 meV, and so the Huang–Rhys factor is 18. That makes the band 0.29 eV wide at half its height in the cold, and 0.40 eV at 300 K. The two states' parabolas cross 0.10 eV up, which is the classical barrier to capture without light. Any error in HSE06's gap passes into these energies. Stiff modes rule the phonons' mean energy, so the Huang–Rhys factor is a lower bound. In our tests in GaN, this method's emission peaks were 0.15 to 0.9 eV too low.", "With the Fermi level at the conduction-band bottom, Na on Sn's site and a distant vacancy of Na together cost 1.1 eV less, so there this vacancy may turn into such a pair.", "With the Fermi level less than 0.06 eV above the valence-band top its energy is below zero, so it would form until it had pushed the Fermi level back.", "The size correction reaches 2.9 eV, so the energy at a charge of +4, −3 and −4 is less sure. At a charge of 0, +1 and +2 it has in effect become P on Sn's site beside a vacancy of P. No barrier to that change was calculated, so a plain vacancy may persist, with other levels. Only the nearest neighbours are listed, so longer bonds may be left out."], "on_the_method": {"known_error": "This sort of defect wasn't checked systematically, but donors' levels deeper than 0.1 eV were 0.4 eV from measured ones on average, and anion vacancies' 0.6 eV; formation energies were 0.5 eV off for Schottky and Frenkel pairs, nearly all in halides, and a like calculation of neutral oxygen vacancies was 0.8 eV off."}}, "run_times": {"this_property": ["Our DFT code, r²SCAN single point (36 atoms, 12 k-points): 25 s on 4 vCPUs (AMD EPYC).", "Our DFT code, r²SCAN single point (36 atoms, 48 k-points): 17 s on 16 vCPUs (AMD EPYC).", "Our DFT code, r²SCAN single point with band energies, 3 runs (36 atoms): from 10 s (24 k-points, bands at 4 k-points) to 27 s (12 k-points, bands at 59 k-points) on 16 vCPUs (AMD EPYC), summing to 57 s.", "Our DFT code, HSE06 single point with band energies (36 atoms, 6 k-points, bands at 2 k-points): 2.8 min on 32 vCPUs (Intel Xeon).", "Our DFT code, r²SCAN DFPT Γ-point phonons, permittivity and Born charges with their ground state (36 atoms, 16 k-points, further k-points of its own for the field's response): 3.0 min on 16 vCPUs (AMD EPYC).", "pydefect, finite-size charge corrections, 66 runs: 2 to 4 s each on 4 vCPUs, summing to 2.9 min.", "Its runs, timed or not, include those on the perfect crystal, and any on an element, but not those behind its hull of competing phases."]}}